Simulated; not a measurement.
{"formula": "BaPtAl4Ge2", "space_group": "R-3m", "property": "optical response and colour of a metal", "method": {"name": "r²SCAN", "program": "dft", "known_error": "In our tests on 21 metals, its reflectance near 633 nm missed the measured one by 4 percentage points in the median, but by 19 to 28 in copper, TiN and AuAl₂, and in an earlier test by 38 in VN."}, "notes": ["The spectrum is that of independent particles, without local fields or spin–orbit coupling. The free electrons' damping isn't calculated, but taken as 0.1 eV. The transitions between bands are smeared by 0.1 eV, and their lifetimes, which would smooth peaks and dips, are left out.", "A reflectance is a flat surface's at normal incidence, and the colour is that of its mirror reflection in daylight. They and ε are means over polarisations. The film is free-standing and has that mean ε, and the sunlight is AM1.5G. The sphere is far smaller than the wavelength, and a value for a range is a mean over photon energy. The dip is the lowest clear local minimum from 390 to 750 nm, and its place is only rough.", "The lowest plasmon is taken as the first energy at which ε₁ rises through zero with an ε₂ under 2, or under 5 if that zero is sharp. The strongest peak of energy loss can lie far higher. Over 8 eV ε₁ often grazes zero, so the plasmon can be many eV wide, and another zero could have counted. Its energy hasn't been tested against measurement."], "values": {"unscreened_plasma_energy_of_free_electrons_eV": 3.84, "least_unscreened_plasma_energy_over_polarisations_eV": 3.3, "polarisation_of_plasmon_and_onset": "across c", "lowest_plasmon_eV": 13.01, "interband_onset_eV": null, "reflectance_percent": {"450 nm": 44, "550 nm": 48, "633 nm": 46, "650 nm": 44}, "permittivity_at_633_nm": {"ε1": 8.3, "ε2": 18}, "dip_in_reflectance": {"wavelength_nm": 690, "reflectance_percent": 42}, "interband_ε2": {"0.5 eV": 24, "0.75 eV": 17, "1 eV": 10, "1.25 eV": 12, "1.5 eV": 17, "2 eV": 19, "3 eV": 11, "5 eV": 8.6}, "colour_CIELAB": {"L*": 74, "a*": 0, "b*": 4, "C*": 4}, "sunlight_absorbed_by_an_opaque_piece_percent": 52, "daylight_through_a_10_nm_film_percent": 28, "width_of_hyperbolic_range_eV": 0.0, "absorption_of_a_small_sphere_in_water_um2_per_um3": {"400 to 700 nm": 15, "700 to 1350 nm": 7.3}, "mean_interband_ε2_from_800_to_2500_nm": 14}, "structure": {"cell": {"a": 4.215, "c": 33.965}, "sites": [["Ba", "3a", 0, 0, 0], ["Pt", "3b", 0, 0, 0.5], ["Al", "6c", 0, 0, 0.1908], ["Al", "6c", 0, 0, 0.4249], ["Ge", "6c", 0, 0, 0.2668]], "relaxed_in": "r²SCAN", "starting_structure": "a guess, made by putting other elements into another crystal's structure, and relaxing or resizing it with learned potentials"}, "ground_state": {"method": "r²SCAN", "program": "dft", "energy_above_hull_meV_per_atom": 1, "magnetic_order": "none"}, "notes_on_the_results": {"notes": ["The free electrons' plasma energy is 3.84 eV (4.1 across c and 3.3 along c). The plasmon is given for light polarised across c, where the crystal conducts best. That polarisation's ε₁ first rises through zero at 1.13 eV, but with an ε₂ of 10 that is too damped to count as a plasmon. The lowest zero that is sharp, or has little loss, is the plasmon at 13.01 eV.", "Up to 8 eV, the mean ε₂ of the transitions between bands has local peaks of 19 at 2.0 eV and 16 at 4.1 eV. For light polarised across c, the ε₂ of the transitions between bands is already over 1 at 0.3 eV, the lowest energy that is looked at, so no onset is given. A clear window, in which it stays under 1 just above the plasmon, is looked for only where the plasmon lies under 5 eV.", "At 633 nm, by axis, ε is 9.2 + 14i across c and 6.3 + 25i along c. Depending on the polarisation, it reflects 43% across c and 54% along c, a contrast of 11 points.", "Between 0.5 and 5 eV, a small sphere of it in water absorbs with its most prominent peak at 3.48 eV, where its cross-section for each volume is 27 μm² per μm³ and ε is 3.0 + 8.3i for the polarisation that absorbs most. By 5 eV that cross-section has risen further, to 60. The sphere's plasmon needs ε₁ near −3.5 and a small ε₂.", "From 0.66 eV to 1.12 eV, ε₁ is negative for one polarisation and positive for another, and that is the widest of several such stretches. But to count as hyperbolic it has to be larger in size than ε₂ in both, and no such range is 0.05 eV wide. Within that stretch it comes nearest at 1.00 eV, where ε is −6.7 + 11i across c and 7.7 + 13i along c."]}, "run_times": {"this_property": ["r²SCAN single point with independent-particle optics (8 atoms, 432 k-points, 95 bands, k·p interpolation between the k-points): 71 s on 4 vCPUs (AMD EPYC)."]}}